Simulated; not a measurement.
{"formula": "Sr2EuMoO6", "space_group": "P2_1/c", "property": "Mössbauer parameters", "of": {"nucleus": "151Eu"}, "method": {"name": "r²SCAN", "program": "dft", "known_error": "In our tests its isomer shifts missed 26 measured ones by 1.3 mm/s on average, of a range of 14."}, "notes": ["The parameters are for atoms at rest. Velocities are for the γ ray of 21.54 keV. The coupling is eQVzz, for the ground level's tabulated quadrupole moment Q of +903 mb (Stone, IAEA, INDC(NDS)-0833, 2021).", "The isomer shift is against EuF₃, from the density at the nucleus by a straight line that is fitted to the measured shifts of 26 sites. It spreads the shifts of Eu(II) about half as widely again as they are measured. For Eu(III) it has held only in oxides and a fluoride. Beside Cl and Br, r²SCAN left that ion partly divalent, and its shift 4 mm/s too low. We haven't compared this nucleus's calculated couplings with measured ones.", "Spin–orbit coupling is left out, which can move the gradients at and beside Eu. In our tests it moved some heavy elements' by next to nothing, and Bi's in Bi₂Se₃ by over half.", "The gradients are those of the magnetic state, whose order, uneven filling of the orbitals or slight distortion can give a site a gradient or an asymmetry that the structure's symmetry forbids.", "In a metal, Eu that is really trivalent or of intermediate valence can come out too nearly divalent, with a shift that is several mm/s too low.", "The remaining notes are on the crystal's structure and ground state.", "r²SCAN can make the volume of a compound of divalent Eu 5% too small. It also binds trivalent Eu too weakly, by about 0.6 eV for each Eu atom beyond its usual error, in our test against measurement.", "r²SCAN can choose the wrong magnetic order in a metal."], "caution": "The crystal's structure or ground state is in some doubt; see the notes after the results.", "values": {"sites": {"Eu": {"isomer_shift_mm_per_s": -4.7, "quadrupole_coupling_mm_per_s": null}}}, "structure": {"cell": {"a": 5.817, "b": 5.959, "c": 10.091, "beta": 124.82}, "sites": [["Sr", "4e", 0.261, 0.0464, 0.749], ["Eu", "2a", 0, 0, 0], ["Mo", "2d", 0.5, 0, 0.5], ["O", "4e", 0.1851, 0.0317, 0.2757], ["O", "4e", 0.2749, 0.6845, 0.0444], ["O", "4e", 0.3739, 0.2309, 0.0526]], "relaxed_in": "r²SCAN", "starting_structure": "a calculated one from the Open Quantum Materials Database"}, "ground_state": {"method": "r²SCAN", "program": "dft", "energy_above_hull_meV_per_atom": 0, "magnetic_order": "ferromagnetic"}, "notes_on_the_results": {"notes": ["At Eu the calculation gives a quadrupole coupling eQVzz of +5.26 mm/s, from Vzz = +4.18 at 79° to its shortest bond (to O) and η = 0.49, with Vzz in 10²¹ V/m².", "No quadrupole coupling is given as a value, since the f shell isn't half full, and this calculation can't be relied on for which of its orbitals are filled.", "No hyperfine field is given, since in our tests at Eu and Gd its contact part was 3 to 8 times the whole measured field.", "The remaining notes are on the crystal's structure and ground state.", "Its Eu has a moment of about 6 μB, which marks it as trivalent, or nearly so. The real trivalent ion has no moment in its ground state, since its orbital moment, which is left out here, cancels its spin. r²SCAN also puts its one empty majority-spin 4f level at or just above the Fermi level, which closes any real gap or makes it far too narrow.", "r²SCAN puts europium's filled 4f states too high, which often closes a gap, and then makes its magnetic order unreliable. In that functional the crystal's electrons nearly fill whole bands, so the real one may well be a semiconductor."]}, "run_times": {"this_property": ["r²SCAN single point with electric field gradients, 2 runs (20 atoms, spin-polarised): 2.8 min (300 k-points) and 3.6 min (640 k-points) on 16 vCPUs (AMD EPYC)."]}}